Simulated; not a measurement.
{"formula": "In2O3", "space_group": "Ia-3", "property": "the elastic constants, and the bulk, shear and Young's moduli", "method": {"name": "small strains, starting from the crystal as relaxed in rev-vdW-DF2", "program": "VASP 6.6.1", "run_in": "rev-vdW-DF2", "as_run": ["VASP strained the relaxed crystal, in rev-vdW-DF2."], "in_general": "The cell is strained slightly along each independent direction, its atoms are relaxed, and the elastic constants are read from the stresses, in the ground state's own method and magnetic order. The moduli are Hill's means for a dense polycrystal at 0 K. They say how a perfect crystal gives at first, and nothing of when it yields or breaks. Our DFT code, VASP or ABINIT gives the forces and stresses, and our own scripts fit the constants to them. Outside our DFT code they also relax the atoms, and they correct VASP's stress for its cutoff."}, "notes": ["VASP strained the relaxed crystal, in rev-vdW-DF2."], "values": {"bulk_modulus_in_GPa": 151, "shear_modulus_in_GPa": 58, "Young's_modulus_in_GPa": 154}, "structure": {"cell": {"a": 10.222}, "sites": [["In", "8a", 0, 0, 0], ["In", "24d", 0.2836, 0, 0.25], ["O", "48e", 0.0955, 0.1401, 0.632]], "relaxed_in": "rev-vdW-DF2", "starting_structure": "a measured one from the Crystallography Open Database"}, "notes_on_the_results": {"notes": ["Elastic constants in GPa (atoms relaxed under strains of about 1%): C₁₁ = 228, C₁₂ = 113, C₄₄ = 58.0.", "A polycrystal, by Hill's mean: bulk modulus 151 GPa, shear modulus 57.9 GPa, Young's modulus 154 GPa, Poisson's ratio 0.33."]}, "run_times": {"this_calculation": ["The learned potential PET-OMat, finite-difference Hessian to precondition DFT's relaxation, 3 runs (40 atoms): 10 to 13 s each on 4 vCPUs (Intel Xeon), summing to 35 s.", "VASP, rev-vdW-DF2 relaxation in a fixed cell for the elastic constants, 3 runs (40 atoms, 5×5×5 k-mesh): from 7.3 min (1 step) to 90 min (8 steps) on 32 vCPUs (Intel Xeon), summing to 2.4 h.", "Together these used 78 vCPU-hours."]}}